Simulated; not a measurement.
{"formula": "CsRb2F3", "space_group": "Immm", "property": "refractive index and optical absorption", "method": {"name": "r²SCAN by independent particles, moved to HSE06's gap, without excitons, local fields, phonons or spin–orbit coupling", "program": "dft", "known_error": "In our tests on 54 crystals with direct gaps over 1.2 eV, it missed the refractive index measured below the gap by 3% on average, while Abbe numbers were about a quarter too high, and absorption near the edge was often only half the measured."}, "notes": ["The onsets rest on HSE06's gap, which is too narrow in such halides, and leave out excitons, which lower a real edge and so take back part of that error. In our tests on five, that gap lay from 1.5 eV under the measured edge of absorption to 0.3 above it.", "The remaining notes are on the crystal's structure and ground state.", "The gap of a halide in r²SCAN is typically 25 to 35% too narrow, by our tests."], "structure": {"cell": {"a": 4.069, "b": 5.78, "c": 12.237}, "sites": [["Cs", "2a", 0, 0, 0], ["Rb", "4i", 0, 0, 0.3336], ["F", "2d", 0.5, 0, 0.5], ["F", "4j", 0.5, 0, 0.1779]], "relaxed_in": "r²SCAN", "starting_structure": "a calculated one from the Alexandria database"}, "values": {"refractive_index_at_long_wavelengths": 1.47, "electronic_permittivity": 2.15, "refractive_index_at_589_nm": 1.48, "birefringence_at_long_wavelengths": 0.001, "birefringence_at_589_nm": 0.001, "abbe_number": 84, "onset_of_direct_absorption_at_1_per_μm_eV": 7.67, "onset_above_band_gap_eV": 0.36, "onset_of_direct_absorption_at_10_per_μm_eV": 8.55, "direct_absorption_at_589_nm_per_μm": 0, "efficiency_of_an_ideal_solar_cell_0.5_μm_thick_by_direct_absorption_percent": 0.0}, "ground_state": {"method": "r²SCAN", "program": "dft", "energy_above_hull_meV_per_atom": 8, "magnetic_order": "none"}, "notes_on_the_results": {"notes": ["Every transition is moved up by 1.19 eV, which makes the least direct gap 7.32 eV, as in HSE06. That is also its band gap, to within 0.02 eV.", "The transition across r²SCAN's least direct gap, at Γ, is weak: its Kane energy 2|p|²/m is 0.21 eV, as a mean over polarisations (0.00 along a, 0.62 along b and 0.00 along c). The first transition at that point whose mean Kane energy is 1 eV or more lies 0.34 eV higher.", "Direct absorption that is under 1 per μm, but can still matter in a thick piece, begins at the least direct gap of 7.32 eV.", "The polarisations' onsets lie close together: their spread, from where one reaches 1 per μm to where all do, is 0.02 eV.", "Up to 14 eV, the mean ε₂, smoothed by 0.1 eV, has a peak of 1.4 at 10.9 eV."]}, "run_times": {"this_property": ["HSE06 single point with band energies (6 atoms, 48 k-points, bands at 4 k-points): 10 s on 16 vCPUs (Intel Xeon).", "r²SCAN single point with independent-particle optics (6 atoms, 128 k-points, 54 bands, k·p interpolation between the k-points): 46 s on 4 vCPUs (Intel Xeon).", "r²SCAN single point with independent-particle optics (6 atoms, 128 k-points, 1 k-point for the optics, 18 empty bands): 8 s on 4 vCPUs (Intel Xeon).", "Together these used 6.3 vCPU-minutes."]}}